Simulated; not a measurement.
{"formula": "VRhIr2", "space_group": "Ama2", "property": "orbital make-up of the electronic states", "method": {"name": "r²SCAN, with Löwdin's projections of the states", "program": "our DFT code", "known_error": "In our tests on 61 crystals, our DFT code and VASP agreed within 0.05 eV on a centre and 1 point on a share nine times in ten, but another choice of orbitals often changes a share by 10 to 60% of itself, and typically moves a centre by 0.1 eV, or by 0.3 for an early metal's d and 0.7 for a metal's p."}, "notes": ["Our DFT code projects the states on free atoms' orbitals, made orthogonal by Löwdin's method, and our own script averages over energy, so counts and shares are approximate.", "A shell's centre is the mean energy of the middle 80% of its filled states, over all its element's atoms, and its marks are the means around their 10% and 90% points. Its count includes its share of the bonds, so a formally empty shell has one too.", "Energies are from the Fermi level, and states are counted down to −12 eV, or −17 for V 3d. A shell may have gaps between its marks, so its centre is a mean and needn't be a level. Weight in a distant band can pull a mark far out, and the centre too.", "Densities of states are of both spins, and are converged to about 5%, except beside narrow peaks and in dips. Those at the Fermi level are averaged over about 0.1 eV, so beside a steep edge they take in its tail.", "The rest of the states lies in shells that aren't named, such as most elements' outer s, or in no orbital, as between the atoms. Most metals' empty p shells aren't projected on, so their neighbours' counts and shares take in part of that weight.", "These states are calculated without spin–orbit coupling, which would split Ir 5d."], "structure": {"cell": {"a": 4.312, "b": 9.385, "c": 5.399}, "sites": [["V", "4b", 0.25, 0.1676, 0], ["Rh", "4b", 0.25, 0.4171, 0.2517], ["Ir", "4b", 0.25, 0.1676, 0.5018], ["Ir", "4b", 0.25, 0.416, 0.7495]], "relaxed_in": "r²SCAN", "starting_structure": "a calculated one from the Open Quantum Materials Database"}, "values": {"filled_shells": {"V 3d": {"electrons_per_atom": 3.8, "centre_eV": -2.41, "lower_mark_eV": -5.7, "upper_mark_eV": -0.6}, "Rh 4d": {"electrons_per_atom": 8.2, "centre_eV": -3.37, "lower_mark_eV": -5.9, "upper_mark_eV": -1.1}, "Ir 5d": {"electrons_per_atom": 7.8, "centre_eV": -3.78, "lower_mark_eV": -6.3, "upper_mark_eV": -1.1}}, "states_at_the_fermi_level_per_eV_per_atom": 0.41, "mean_states_per_eV_per_atom_in_ranges_from_the_fermi_level": {"−1.5 to 0 eV": 0.94, "−0.3 to 0 eV": 0.46, "0 to 0.3 eV": 0.47, "0 to 1.5 eV": 1.05}, "shares_at_the_fermi_level_percent": {"Ir 5d": 44, "Rh 4d": 25, "V 3d": 19, "the rest": 11}, "states_at_the_fermi_level_per_eV_per_atom_of_its_element": {"V 3d": 0.32, "Rh 4d": 0.41, "Ir 5d": 0.36}}, "ground_state": {"method": "r²SCAN", "program": "our DFT code", "energy_above_hull_meV_per_atom": 0, "magnetic_order": "none"}, "notes_on_the_results": {"notes": ["Within 1.5 eV of the Fermi level the density of states, per eV and atom and averaged over about 0.1 eV, is highest (1.79) at +1.05 eV. Within 1.5 eV of the Fermi level it is lowest (0.41) at the Fermi level."]}, "run_times": {"this_property": ["Our DFT code, r²SCAN single point with density of states (8 atoms, 8×8×8 k-mesh, 2,940-point k-mesh for the density of states): 43 s on 16 vCPUs (AMD EPYC)."]}}